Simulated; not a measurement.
{"formula": "BN", "space_group": "F-43m", "property": "the electronic and static permittivities, Born charges and optical vibrations at Γ", "method": {"name": "the dielectric response, starting from the crystal as relaxed in revPBE", "program": "our DFT code", "run_in": "revPBE", "as_run": ["Our DFT code calculated the response to a field and the vibrations at Γ by perturbation theory in revPBE, for the relaxed crystal."], "by_quantity": ["birefringence: revPBE, of the electrons alone, at long wavelengths; in size", "refractive index: revPBE, of the electrons alone, at long wavelengths"], "in_general": "Perturbation theory gives the electronic permittivity and, except in most magnets, the Born charges. Where it can't take the ground state's functional, another stands in. Harmonic vibrations give the ions' part. Against measurements, r²SCAN's electronic permittivity was typically 5% off (HSE06's 2%), at worst 31% high or 66% low, and the top frequency 3%. Across 120 crystals, r²SCAN's static permittivity was typically 4% off below 20, and 21% above. Our DFT code gives the electrons' response and force constants. A repeat uses VASP. Our own scripts take slopes where runs give only forces or Berry phases, impose symmetry and sum rules, find the modes, and apply Gonze and Lee's formulas."}, "notes": ["Our DFT code calculated the response to a field and the vibrations at Γ by perturbation theory in revPBE, for the relaxed crystal."], "structure": {"cell": {"a": 3.639}, "sites": [["B", "4a", 0, 0, 0], ["N", "4c", 0.25, 0.25, 0.25]], "relaxed_in": "revPBE", "starting_structure": "a measured one from the Crystallography Open Database"}, "values": {"electronic_permittivity": 4.63, "static_permittivity": 7.1, "refractive_index": 2.153, "birefringence": 0, "lowest_optical_vibration_at_Γ_in_cm⁻¹": 1015, "highest_vibration_at_Γ_without_the_longitudinal_shift_in_cm⁻¹": 1015, "highest_vibration_at_Γ_with_the_longitudinal_shift_in_cm⁻¹": 1252}, "notes_on_the_results": {"notes": ["Electronic permittivity ε∞, with the ions held: 4.63. Well below the gap and above the vibrations, the mean gives a refractive index of 2.153.", "Born charges in e, as means over directions: B +1.93, N −1.93.", "Static permittivity, with the ions free and the cell held: 7.05. The ions' part comes from the vibration at 1015 cm⁻¹, whose kinetic energy is 56% B and 44% N.", "Optical vibrations at Γ, without the longitudinal shift, in cm⁻¹: 1015* (×3). Those marked * are infrared-active. With the field that a long polar wave brings, the highest frequency in any direction is 1252 cm⁻¹."]}, "run_times": {"this_calculation": ["Our DFT code, revPBE DFPT Γ-point phonons, permittivity and Born charges with their ground state (2 atoms, 9×9×9 k-mesh, 10×10×10 k-mesh for the field's response in a reduced basis): 10 s on 4 vCPUs (Intel Xeon)."]}}